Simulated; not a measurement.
{"formula": "Na2PtSe3", "space_group": "C2/m", "property": "relaxed structure and formation energy", "method": {"name": "r²SCAN", "program": "dft", "known_error": "On compounds other than oxides and halides in our tests, it missed measured formation enthalpies by 0.06 eV per atom and volumes by 1.6% on average. Its competing phases and elements may have used any of our builds. Put on one zero, their energies agreed within 0.13 meV per atom in nine of ten, but about one magnetic run in fifty ended in another state."}, "notes": ["A learned potential took the relaxation's first steps, and DFT finished it. No distortion of lower symmetry was looked for, except any that an order of spins or orbitals brings, so the crystal may be unstable against one.", "The values with spin–orbit coupling rest on a further run, with no atom moved. All the others leave it out.", "The hull is built from a list of measured and predicted phases of these elements, in the same method. Most of those were relaxed by a learned potential and then loosely by DFT, which in a few left the potential's cell as it was.", "In our tests the cohesive energies of 22 transition metals missed by 0.4 eV per atom on average, and a compound carries its elements' errors in proportion.", "A label such as Na1 counts that element's sites, in the structure's order.", "The formation energy is relative to bcc Na, fcc Pt and trigonal Se.", "Our list of phases has no other structure of this formula, so none was compared."], "values": {"formation_energy_eV_per_atom": -0.832, "energy_above_hull_meV_per_atom": 30, "cohesive_energy_eV_per_atom": 3.4, "band_gap_eV": 0.96, "gap_is_direct": false, "least_direct_gap_eV": 1.21, "density_g_per_cm3": 5.97, "volume_Å3_per_atom": 22.17, "magnetic_order": "none", "formation_energy_with_spin_orbit_eV_per_atom": -0.829, "band_gap_with_spin_orbit_eV": 0.88, "least_direct_gap_with_spin_orbit_eV": 1.21, "dimensions_of_bonding": 3, "is_polar": false, "nearest_neighbours_Å": {"Pt–Se": 2.53, "Na–Se": 2.84}, "neighbours": {"Na1": "6 Se (2 at 2.84 and 4 at 3.11 Å) [NaSe₆ octahedron, angles 77 to 103°]", "Na2": "6 Se (2 at 2.85 and 4 at 2.87 Å) [NaSe₆ octahedron, angles 81 to 99°]", "Na3": "6 Se (2 at 2.89, 2 at 3.02 and 2 at 3.13 Å) [NaSe₆ octahedron, angles 75 to 106°]", "Pt": "6 Se (2 at 2.53, 2 at 2.54 and 2 at 2.55 Å) [PtSe₆ octahedron, angles 80 to 95°]", "Se1": "2 Pt at 2.55 Å (100° apart) and 4 Na (1 at 2.84, 1 at 2.85 and 2 at 3.02 Å)", "Se2": "2 Pt at 2.53 and 2.54 Å (100° apart) and 4 Na at 2.87 to 3.13 Å"}, "shortest_distances_of_other_pairs_Å": {"Na–Na": 3.63, "Pt–Pt": 3.88, "Na–Pt": 3.88}, "lowest_mixture_of_other_formulas": [{"formula": "Na2Se", "space_group": "Fm-3m", "share_of_atoms": 0.5, "formation_energy_eV_per_atom": -1.266, "structure_is_from": "the Materials Project"}, {"formula": "PtSe2", "space_group": "P-3m1", "share_of_atoms": 0.5, "formation_energy_eV_per_atom": -0.458, "structure_is_from": "the Materials Project"}], "energy_above_that_mixture_meV_per_atom": 30}, "structure": {"cell": {"a": 6.722, "b": 11.66, "c": 7.162, "beta": 108.56}, "sites": [["Na", "2a", 0, 0, 0], ["Na", "2d", 0, 0.5, 0.5], ["Na", "4g", 0, 0.3441, 0], ["Pt", "4h", 0, 0.1672, 0.5], ["Se", "4i", 0.1996, 0, 0.7049], ["Se", "8j", 0.2451, 0.1863, 0.2947]], "relaxed_in": "r²SCAN", "before_relaxation": {"source": "a calculated one from the Open Quantum Materials Database", "space_group": "C2/m", "cell": {"a": 6.778, "b": 11.737, "c": 7.198, "beta": 108.44}, "sites": [["Na", "2a", 0, 0, 0], ["Na", "2d", 0, 0.5, 0.5], ["Na", "4g", 0, 0.3437, 0], ["Pt", "4h", 0, 0.1673, 0.5], ["Se", "4i", 0.1976, 0, 0.7041], ["Se", "8j", 0.2448, 0.1872, 0.2952]]}}, "notes_on_the_results": {"notes": ["Through their 6 Se, Na1 and Na3 each share edges with 8 Na and 4 Pt, and corners with 2 Na (Na–Se–Na 164 to 165°) and 4 Pt. Through its 6 Se, Na2 shares edges with 6 Na and 6 Pt, and corners with 6 Na (Na–Se–Na 164 to 165°). Through its 6 Se, Pt shares edges with 9 Na and 3 Pt, and corners with 6 Na.", "No moments survive from a start with parallel spins.", "The band gap is indirect, from a point near k = (0.09, 0.32, 0.01) to a point near k = (0.16, 1, 0.37). The least direct gap lies at a point near k = (0.37, 0, 0.05). Here k is in the reciprocal axes of the conventional cell.", "At its size, the gap in r²SCAN is typically 20 to 40% too narrow, by our tests, and can be under half the real one."]}, "run_times": {"relaxation_and_ground_state": ["The learned potential PET-MAD, first guess at the structure, which DFT may not use (12 atoms): 13 s on 4 vCPUs (AMD EPYC).", "r²SCAN single point, 3 runs (12 atoms): from 4 s (3×3×3 k-mesh) to 13 s (160 k-points) on 4 vCPUs (AMD EPYC), summing to 24 s.", "r²SCAN relaxation (12 atoms, 32 k-points, 5 steps): 8 s on 4 vCPUs (AMD EPYC).", "r²SCAN single point with band energies (12 atoms, 36 k-points, bands at 93 k-points): 5 s on 16 vCPUs (AMD EPYC).", "r²SCAN single point with band energies, 2 runs (12 atoms, 36 k-points): 7 s (bands at 15 k-points) and 10 s (bands at 51 k-points) on 4 vCPUs (AMD EPYC).", "r²SCAN+SOC single point with band energies (12 atoms, 3×3×3 k-mesh, bands at 14 k-points): 7 s on 16 vCPUs (AMD EPYC).", "Together these used 7.3 vCPU-minutes."]}}